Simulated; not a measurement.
{"formula": "PtInGa3", "space_group": "P2_1/m", "property": "relaxed structure and formation energy", "method": {"name": "r²SCAN", "program": "dft", "known_error": "On alloys and other crystals with few anions or none in our tests, it missed measured formation enthalpies by 0.05 eV per atom and volumes by 1.5% on average. Its competing phases and elements may have used any of our builds. Put on one zero, their energies agreed within 0.13 meV per atom in nine of ten, but about one magnetic run in fifty ended in another state."}, "notes": ["A learned potential took the relaxation's first steps, and DFT finished it. No distortion of lower symmetry was looked for, except any that an order of spins or orbitals brings, so the crystal may be unstable against one.", "The values with spin–orbit coupling rest on a further run, with no atom moved. All the others leave it out.", "The hull is built from a list of measured and predicted phases of these elements, in the same method. Most of those were relaxed by a learned potential and then loosely by DFT, which in a few left the potential's cell as it was.", "In our tests the cohesive energies of 22 transition metals missed by 0.4 eV per atom on average, and a compound carries its elements' errors in proportion.", "The states at the Fermi level are averaged over about 0.1 eV.", "A label such as Ga1 counts that element's sites, in the structure's order.", "The formation energy is relative to fcc Pt, tetragonal In and α-Ga.", "Our list of phases has no other structure of this formula, so none was compared."], "values": {"formation_energy_eV_per_atom": -0.319, "energy_above_hull_meV_per_atom": 65, "cohesive_energy_eV_per_atom": 3.64, "band_gap_eV": 0.0, "states_at_fermi_level_per_eV_per_atom": 0.27, "unenhanced_sommerfeld_coefficient_mJ_per_K2_per_mol_of_atoms": 0.65, "density_g_per_cm3": 9.42, "volume_Å3_per_atom": 18.31, "magnetic_order": "none", "formation_energy_with_spin_orbit_eV_per_atom": -0.31, "band_gap_with_spin_orbit_eV": 0.0, "states_at_fermi_level_with_spin_orbit_per_eV_per_atom": 0.27, "dimensions_of_bonding": 3, "is_polar": false, "nearest_neighbours_Å": {"Pt–Ga": 2.51, "Ga–Ga": 2.56, "Pt–In": 2.84}, "neighbours": {"Pt": "7 Ga at 2.51 to 2.68 Å and 2 In at 2.84 Å", "In": "2 Pt at 2.84 Å, 8 Ga at 2.96 to 3.33 Å and 2 In at 3.21 Å", "Ga1": "1 Pt at 2.51 Å, 7 Ga at 2.56 to 3.06 Å and 2 In at 3.11 Å", "Ga2": "3 Pt (1 at 2.62 and 2 at 2.68 Å), 5 Ga (2 at 2.85, 2 at 2.88 and 1 at 3.14 Å) and 3 In (1 at 2.96 and 2 at 3.27 Å)", "Ga3": "6 Ga at 2.56 to 3.14 Å, 3 Pt at 2.61 Å and 3 In at 3.33 Å"}, "shortest_distances_of_other_pairs_Å": {"Pt–Pt": 3.85}, "lowest_mixture_of_other_formulas": [{"formula": "PtGa5", "space_group": "P2_1/m", "share_of_atoms": 0.65, "formation_energy_eV_per_atom": -0.323, "structure_is_from": "the Materials Project"}, {"formula": "Pt3In8Ga", "space_group": "Pm-3m", "share_of_atoms": 0.3, "formation_energy_eV_per_atom": -0.477, "structure_is_by_analogy": true}, {"formula": "PtGa2", "space_group": "Fm-3m", "share_of_atoms": 0.05, "formation_energy_eV_per_atom": -0.63, "structure_is_from": "the Materials Project"}], "energy_above_that_mixture_meV_per_atom": 65}, "structure": {"cell": {"a": 6.339, "b": 3.853, "c": 7.995, "beta": 110.36}, "sites": [["Pt", "2e", 0.0044, 0.25, 0.2524], ["In", "2e", 0.3469, 0.25, 0.8448], ["Ga", "2e", 0.4253, 0.25, 0.3459], ["Ga", "2e", 0.8336, 0.25, 0.9033], ["Ga", "2e", 0.8499, 0.25, 0.5153]], "relaxed_in": "r²SCAN", "before_relaxation": {"source": "a calculated one from the Alexandria database", "space_group": "P2_1/m", "cell": {"a": 6.463, "b": 3.892, "c": 8.037, "beta": 110.11}, "sites": [["Pt", "2e", 0.0048, 0.25, 0.253], ["In", "2e", 0.3446, 0.25, 0.8449], ["Ga", "2e", 0.4244, 0.25, 0.349], ["Ga", "2e", 0.8328, 0.25, 0.9032], ["Ga", "2e", 0.8486, 0.25, 0.5146]]}}, "notes_on_the_results": {"notes": ["No moments survive from a start with parallel spins."]}, "run_times": {"relaxation_and_ground_state": ["The learned potential PET-MAD, first guess at the structure, which DFT may not use (10 atoms): 17 s on 4 vCPUs (Intel Xeon).", "r²SCAN single point, 2 runs (10 atoms): 11 s (50 k-points, spin-polarised) and 13 s (192 k-points, light settings) on 4 vCPUs (AMD EPYC).", "r²SCAN single point, 2 runs (10 atoms): 8 s (192 k-points, spin-polarised, light settings) and 11 s (480 k-points) on 16 vCPUs (AMD EPYC).", "r²SCAN relaxation, 2 runs (10 atoms): 11 s (200 k-points, 8 steps) and 24 s (480 k-points, 6 steps) on 16 vCPUs (AMD EPYC).", "r²SCAN single point with band energies (10 atoms, 240 k-points, bands at 356 k-points): 23 s on 16 vCPUs (AMD EPYC).", "r²SCAN single point with density of states (10 atoms, 96 k-points, 768-point k-mesh for the density of states): 13 s on 16 vCPUs (AMD EPYC).", "r²SCAN+SOC single point with density of states (10 atoms, 96 k-points, 768-point k-mesh for the density of states): 37 s on 16 vCPUs (AMD EPYC).", "Together these used 37 vCPU-minutes."]}}